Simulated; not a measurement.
{"formula": "TiNb5C4", "space_group": "C2/m", "property": "surface energy and work function", "of": {"face": "(0 0 1)", "termination": "half a plane of Nb, with Nb at 1.06 Å and C at 1.52 Å beneath it as cut"}, "method": {"name": "r²SCAN on a slab", "program": "dft", "known_error": "In our r²SCAN tests, work functions were 0.2 eV too low on average and up to 0.7 (37 faces of 16 crystals), and five elements' mean surface energies within 21% of measurement; compounds' are untested."}, "notes": ["The surface stress is rough: in our test on one face of a metal, it went from 0.8 to 1.9 N/m with the mesh and the thickness.", "The cut leaves half of one plane on each side, and a face that ends in a whole plane can have very different values.", "The cut breaks 42.3 Nb–Nb (3.12 to 3.24 Å), 9.4 Nb–C (2.21 Å) and 4.7 Ti–Nb (3.12 Å) bonds per nm², for the two new faces together.", "The slab is bare and stoichiometric. A learned potential (PET-OMat) chose its cut and starting positions, from which r²SCAN relaxed it. A reconstruction may have been missed, and no other thickness was tried."], "structure": {"cell": {"a": 13.643, "b": 3.117, "c": 6.23, "beta": 103.93}, "sites": [["Ti", "2a", 0, 0, 0], ["Nb", "2c", 0, 0, 0.5], ["Nb", "4i", 0.3346, 0, 0.6752], ["Nb", "4i", 0.3356, 0, 0.1557], ["C", "4i", 0.1654, 0, 0.0855], ["C", "4i", 0.497, 0, 0.7507]], "relaxed_in": "r²SCAN", "starting_structure": "a calculated one from the Alexandria database", "slab": {"atoms": 60, "thickness_A": 18.1, "surface_cell": {"a": 6.23, "b": 7.0, "gamma": 77.1}}}, "values": {"surface_energy_J_per_m2": 2.76, "work_function_eV": 3.26, "tensile_surface_stress_averaged_over_directions_N_per_m": 1.1, "outer_atoms_move_out_from_slab_middle_A": {"Nb": -0.2}}, "ground_state": {"method": "r²SCAN", "program": "dft", "energy_above_hull_meV_per_atom": 46, "magnetic_order": "none"}, "notes_on_the_results": {"notes": ["Another cut of this face gives 2.89 J/m², as the mean of its two sides."]}, "run_times": {"this_property": ["The learned potential PET-OMat, first guess at the structure, which DFT may not use (10 atoms): 10 s on 4 vCPUs (AMD EPYC).", "The learned potential PET-OMat, screening and relaxations of candidate slabs, 3 runs (at most 112 atoms): from 82 s (1 face) to 3.1 min (17 faces) on 16 vCPUs, summing to 6.0 min.", "r²SCAN relaxation in a fixed cell (20 atoms, 72 k-points, cell with vacuum, 5 steps): 2.1 min on 4 vCPUs (AMD EPYC 7R43).", "r²SCAN single point, 2 runs (20 atoms): 3 s (162 k-points, cell with vacuum) and 5 s (792 k-points) on one H100 GPU.", "r²SCAN single point (10 atoms, 1,620 k-points): 83 s on 4 vCPUs (Intel Xeon Platinum 8488C).", "r²SCAN relaxation in a fixed cell, 3 runs (cell with vacuum): from 76 s (30 atoms, 72 k-points, 6 steps) to 2.6 min (60 atoms, 30 k-points, 8 steps) on 16 vCPUs (AMD EPYC), summing to 5.6 min.", "r²SCAN single point, 5 runs: from 34 s (10 atoms, 1,584 k-points) to 2.1 min (60 atoms, 72 k-points, cell with vacuum) on 16 vCPUs (AMD EPYC), summing to 6.3 min.", "Together these used 5.0 vCPU-hours and 8 s of an H100.", "These runs were for 4 cuts of its faces together."]}}